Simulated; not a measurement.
{"formula": "AgFe2Cl6", "space_group": "C2", "property": "relaxed structure and formation energy", "method": {"name": "r²SCAN+U+rVV10 (U = 2.5 eV on Fe)", "program": "dft", "known_error": "On oxides and halides with a U in our tests, it missed measured formation enthalpies by 0.03 eV per atom and volumes by 2% on average. Its competing phases and elements may have used any of our builds. Put on one zero, their energies agreed within 0.13 meV per atom in nine of ten, but about one magnetic run in fifty ended in another state."}, "notes": ["DFT took every step of the relaxation. No distortion of lower symmetry was looked for, except any that an order of spins or orbitals brings, so the crystal may be unstable against one.", "The hull is built from a list of measured and predicted phases of these elements, in the same method. Most of those were relaxed by a learned potential and then loosely by DFT, which in a few left the potential's cell as it was.", "The energies of the metals with a U, and of O₂, F₂ and Cl₂, each have a shift that is fitted to measured formation enthalpies.", "A label such as Ag1 counts that element's sites, in the structure's order.", "The formation energy is relative to fcc Ag, Fe's fitted energy and Cl₂'s fitted energy.", "In our tests on five chlorides and bromides, the gap in r²SCAN with a U was up to 1.5 eV too narrow.", "r²SCAN+U+rVV10 can choose the wrong magnetic order, or give one to a crystal that really has none.", "With a U, an order of the d orbitals can distort a crystal far more than it really does."], "caution": "Some of these results are doubtful; see the notes after them.", "structure": {"cell": {"a": 12.6, "b": 11.299, "c": 6.466, "beta": 101.04}, "sites": [["Ag", "2a", 0, 0, 0], ["Ag", "2b", 0, 0.2089, 0.5], ["Fe", "4c", 0.1932, 0.5227, 0.5431], ["Fe", "4c", 0.2039, 0.7031, 0.0371], ["Cl", "4c", 0.1133, 0.1898, 0.88], ["Cl", "4c", 0.1202, 0.8503, 0.8424], ["Cl", "4c", 0.1289, 0.023, 0.3899], ["Cl", "4c", 0.1296, 0.3669, 0.3615], ["Cl", "4c", 0.1326, 0.6844, 0.3548], ["Cl", "4c", 0.1341, 0.5258, 0.8502]], "relaxed_in": "r²SCAN+U+rVV10 (U = 2.5 eV on Fe)", "before_relaxation": {"source": "a calculated one from the Open Quantum Materials Database", "space_group": "C2/c", "cell": {"a": 12.742, "b": 11.75, "c": 6.536, "beta": 102.74}, "sites": [["Ag", "4e", 0, 0.1146, 0.25], ["Fe", "8f", 0.2012, 0.4151, 0.2957], ["Cl", "8f", 0.1197, 0.0764, 0.6346], ["Cl", "8f", 0.1322, 0.2638, 0.1238], ["Cl", "8f", 0.1373, 0.4263, 0.6006]]}}, "values": {"formation_energy_eV_per_atom": -0.942, "energy_above_hull_meV_per_atom": 69, "band_gap_eV": 1.02, "gap_is_direct": false, "least_direct_gap_eV": 1.07, "density_g_per_cm3": 3.18, "volume_Å3_per_atom": 25.1, "magnetic_order": "ferrimagnetic", "kind_of_order_is_decided_in_this_method": false, "net_moment_μB_per_formula_unit": 1.0, "dimensions_of_bonding": 3, "is_polar": true, "nearest_neighbours_Å": {"Fe–Cl": 2.18, "Ag–Cl": 2.6}, "neighbours": {"Ag1 and Ag2": "6 Cl at 2.60 to 2.83 Å [AgCl₆ octahedron, angles 78 to 99°]", "Fe1": "4 Cl (1 at 2.18, 1 at 2.20 and 2 at 2.25 Å) [FeCl₄ tetrahedron]", "Fe2": "4 Cl at 2.23 to 2.42 Å [FeCl₄ tetrahedron, angles 101 to 122°]", "Cl1 and Cl3": "1 Fe at 2.20 to 2.27 Å and 2 Ag at 2.60 to 2.83 Å", "Cl2 and Cl4": "1 Fe at 2.18 to 2.23 Å and 1 Ag at 2.60 to 2.69 Å (Fe–Cl–Ag 121 to 123°)", "Cl5 and Cl6": "2 Fe at 2.25 to 2.42 Å (108 to 113° apart)"}, "shortest_distances_of_other_pairs_Å": {"Fe–Fe": 3.77}, "lowest_mixture_of_other_formulas": [{"formula": "FeCl3", "space_group": "R-3", "share_of_atoms": 0.444, "formation_energy_eV_per_atom": -1.054, "structure_is_from": "the Materials Project"}, {"formula": "FeCl2", "space_group": "C2/m", "share_of_atoms": 0.333, "formation_energy_eV_per_atom": -1.217, "structure_is_from": "the Materials Project"}, {"formula": "AgCl", "space_group": "Fm-3m", "share_of_atoms": 0.222, "formation_energy_eV_per_atom": -0.617, "structure_is_from": "the Materials Project"}], "energy_above_that_mixture_meV_per_atom": 69}, "notes_on_the_results": {"notes": ["The crystal's relaxation began in space group C2/c with 18 atoms in the primitive cell, and didn't keep that symmetry.", "Through its 6 Cl, each Ag shares edges with 2 Ag, and corners with 6 Fe. Through its 4 Cl, each Fe shares corners with 3 Ag and 2 Fe (Fe–Cl–Fe 108 to 113°).", "No other structure of this formula was found to lie lower.", "The magnetic order is undecided, since the lowest states are too close to rank with confidence.", "The gap depends on the order: in r²SCAN+U+rVV10 and on the same k-points, another state, with opposed spins and no net moment, has a gap that is 0.08 eV wider.", "Occupations of the d shells' natural orbitals, out of 1 for each spin, with U = 2.5 eV on Fe: Fe1, majority 1.00 × 4, 0.99 and minority 0.26, 0.24, 0.23, 0.15, 0.12; Fe2, majority 1.00 × 2, 0.99 × 3 and minority 0.99, 0.12, 0.10, 0.06, 0.05.", "The electrons with a U may settle in several states, and this is the lowest that a search found in this cell. The orbitals with a U have less symmetry than the starting structure, and the atoms were free to follow.", "The band gap runs from the top of the valence bands at Γ in the majority spin to the bottom of the conduction bands at the zone-boundary point k = (0, 0, 0.5) in the other. The least direct gap within one spin lies at the zone-boundary point k = (1, 0, 0). Here k is in the reciprocal axes of the conventional cell."]}, "run_times": {"relaxation_and_ground_state": ["The learned potential PET-OMat, first guess at the structure, which DFT may not use (18 atoms): 12 s on 4 vCPUs (Intel Xeon).", "r²SCAN+U+rVV10 single point, 2 runs (18 atoms, 24 k-points, spin-polarised): 36 to 78 s each on 16 vCPUs (Intel Xeon).", "r²SCAN+U+rVV10 search for the lowest filling of the orbitals, 6 runs (18 atoms, 9 k-points, spin-polarised, light settings): 37 s to 20 min each on 4 vCPUs, summing to 37 min.", "r²SCAN+U+rVV10 single point, 44 runs: from 13 s (18 atoms, 12 k-points, spin-polarised, light settings) to 2.4 min (36 atoms, 9 k-points, spin-polarised, light settings) on 4 vCPUs, summing to 43 min.", "r²SCAN+U+rVV10 single point, 12 runs (spin-polarised, light settings): from 14 s (36 atoms, 8 k-points) to 34 s (36 atoms, 9 k-points) on 16 vCPUs (AMD EPYC), summing to 4.5 min.", "r²SCAN+U+rVV10 relaxation, 3 runs (18 atoms, spin-polarised): from 35 s (18 k-points, 2 steps) to 5.2 min (36 k-points, 13 steps) on 4 vCPUs (Intel Xeon), summing to 10 min.", "r²SCAN+U+rVV10 relaxation, 10 runs (18 atoms, spin-polarised): from 11 s (24 k-points, 2 steps) to 82 s (24 k-points, 8 steps) on 16 vCPUs, summing to 8.4 min.", "r²SCAN+U+rVV10 relaxation (18 atoms, 24 k-points, spin-polarised, 8 steps): 8 s on one H100 GPU.", "r²SCAN+U+rVV10 single point with band energies (18 atoms, 90 k-points, bands at 82 k-points, spin-polarised): 96 s on 16 vCPUs (AMD EPYC).", "r²SCAN+U+rVV10 single point with band energies, 2 runs (18 atoms, 90 k-points, spin-polarised): 4 s (bands at 10 k-points) and 5 s (bands at 42 k-points) on one H100 GPU.", "Together these used 10 vCPU-hours and 17 s of an H100."]}}